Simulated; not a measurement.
{"formula": "BaHfSi3O9", "space_group": "P-6c2", "property": "Seebeck coefficient against doping and temperature", "of": {"carriers": "holes"}, "method": {"name": "Boltzmann equation at a constant relaxation time, on r²SCAN's bands with spin–orbit coupling", "program": "The DFT code and BoltzTraP2 26.3.1", "known_error": "In our only tests with gaps over 1 eV in r²SCAN, on three oxides and TiCoSb, whose gaps reach 2.2 eV, it fell short of all 14 measured coefficients, typically by a third. Our checks add no k-points between the lines that a note describes, so a value can occasionally be off by several times what they show, above all where many bands cross near an edge, as in a supercell."}, "notes": ["Each mass is that of one parabolic band with as many holes and the same conductivity or Seebeck coefficient.", "The values without an axis are for grains of all orientations side by side.", "While one sign of carrier conducts, the coefficient depends on how the relaxation time changes with energy, and not on its length. The second set of values has scattering in proportion to the density of states, which in doped crystals missed measurements by more, nearly always falling short, and sometimes had the wrong sign.", "Doping only moves the Fermi level in the static crystal's bands, which is crude at 10²¹ per cm³. Phonon drag and polarons are left out, and whether the crystal can be so doped or so heated isn't calculated.", "The remaining notes are on the crystal's structure and ground state.", "The gap in r²SCAN is typically 20 to 30% too narrow, by our tests."], "caution": "Some of these results are doubtful; see the notes after them.", "structure": {"cell": {"a": 6.772, "c": 10.021}, "sites": [["Ba", "2a", 0, 0, 0], ["Hf", "2c", "1/3", "2/3", 0], ["Si", "6k", 0.4443, 0.0529, 0.25], ["O", "6k", 0.4202, 0.2827, 0.25], ["O", "12l", 0.0869, 0.4081, 0.1165]], "relaxed_in": "r²SCAN", "starting_structure": "a calculated one from the Materials Project"}, "values": {"net_doping_per_cm3": [1e+18, 1e+19, 1e+20, 1e+21], "seebeck_coefficient_microvolt_per_K": {"300 K": [704, 506, 307, 112], "600 K": [765, 566, 368, 172], "900 K": [798, 599, 401, 203]}, "seebeck_coefficient_with_scattering_by_density_of_states_microvolt_per_K": {"300 K": [701, 503, 304, 103], "600 K": [744, 546, 347, 145], "900 K": [771, 573, 374, 173]}, "seebeck_coefficient_by_axis_microvolt_per_K": {"a": {"300 K": [690, 492, 293, 95], "600 K": [748, 550, 352, 157], "900 K": [787, 589, 390, 195]}, "c": {"300 K": [708, 510, 312, 116], "600 K": [769, 570, 372, 176], "900 K": [800, 602, 403, 205]}}, "conductivity_over_relaxation_time_1e18_per_ohm_m_s": {"300 K": [0.0091, 0.091, 0.9, 8.5], "600 K": [0.008, 0.08, 0.8, 7.6], "900 K": [0.0068, 0.068, 0.68, 6.4]}, "conductivity_over_relaxation_time_by_axis_1e18_per_ohm_m_s": {"a": {"300 K": [0.0031, 0.031, 0.31, 2.6], "600 K": [0.0024, 0.024, 0.24, 2.1], "900 K": [0.0019, 0.019, 0.19, 1.7]}, "c": {"300 K": [0.021, 0.21, 2.1, 20], "600 K": [0.019, 0.19, 1.9, 18], "900 K": [0.017, 0.17, 1.7, 16]}}, "fermi_level_below_the_valence_band_top_eV": {"300 K": [-0.16, -0.1, -0.04, 0.05], "600 K": [-0.36, -0.24, -0.12, 0.02], "900 K": [-0.58, -0.4, -0.22, -0.02]}, "conductivity_mass_in_electron_masses": {"300 K": [3.1, 3.1, 3.1, 3.3], "600 K": [3.5, 3.5, 3.5, 3.7], "900 K": [4.1, 4.1, 4.2, 4.4]}, "seebeck_mass_in_electron_masses": {"300 K": [5.1, 5.1, 5.0, 4.1], "600 K": [4.1, 4.1, 4.0, 3.8], "900 K": [3.5, 3.5, 3.5, 3.3]}, "highest_power_factor_over_relaxation_time_1e10_W_per_m_K2_s": {"300 K": 13, "600 K": 22, "900 K": 26}, "doping_at_that_power_factor_per_cm3": {"300 K": 5e+20, "600 K": 1e+21, "900 K": 1e+21}, "seebeck_coefficient_at_that_power_factor_microvolt_per_K": {"300 K": 175, "600 K": 175, "900 K": 203}, "gap_of_these_bands_eV": 5.34}, "ground_state": {"method": "r²SCAN", "program": "dft", "energy_above_hull_meV_per_atom": 0, "magnetic_order": "none"}, "notes_on_the_results": {"notes": ["The bands have a gap of 5.34 eV, against a gap of 5.34 eV without spin–orbit coupling.", "Within 0.3 eV of their top, the valence bands have maxima at K (one valley), at K (2 valleys, in one spin–orbit branch, 0.11 eV lower), at K (2 valleys, in one spin–orbit branch, 0.13 eV lower), at Γ (one valley, in one spin–orbit branch, 0.19 eV lower) and further off at other points. Valleys with a barrier of under 15 meV between them count as one. Where the coupling parts the spins, a valley that is named for a point may lie beside it. Where two bands cross, the interpolation can make the crossing look like a valley.", "The sums count the calculated bands' states within 1.2 eV of the band edges, with BoltzTraP2's limit on the Fermi function's argument (fd._FD_XMAX) set to 60. For the second set, our script finds the mean squared velocity at each energy in bins of 0.005 meV, on up to eight randomly shifted k-meshes.", "BoltzTraP2 interpolated the bands from 180 k-points that symmetry leaves distinct, and misses further points near the edges by about 1 meV. The crystal's lattice planes lie up to 10.0 Å apart, so each k-point near a band edge was put on a line of 16 across the zone, at right angles to those planes. As a check, the sums were repeated with lines of half as many, and with a Fourier series that is smoother from one line to the next, each time with other random shifts. That changes the given tables of Seebeck coefficients and conductivities by 2% or less, with a coefficient's size taken as at least 86 μV/K and at most 500.", "The highest power factor is sought among the dopings of 10¹⁷ to 10²¹ per cm³ that give the coefficient the carriers' own sign, and leave the Fermi level within 0.5 eV of the gap. At 900 K it is still rising at one of those limits."]}, "run_times": {"this_property": ["r²SCAN+SOC single point with band energies, 3 runs (28 atoms, 48 k-points): from 19 s (bands at 3 k-points) to 2.2 min (bands at 96 k-points) on 16 vCPUs (AMD EPYC), summing to 3.1 min.", "r²SCAN+SOC single point with band energies (28 atoms, 48 k-points, bands at 102 k-points): 4.6 min on 16 vCPUs (Intel Xeon).", "BoltzTraP2, band interpolation and Boltzmann transport, 3 runs (28 atoms, 32 bands): from 63 s (180 irreducible k-points) to 68 s (108 irreducible k-points) on 4 vCPUs (Intel Xeon), summing to 3.3 min.", "BoltzTraP2, band interpolation and search for valleys (28 atoms, 32 bands, 84 irreducible k-points): 3 s on 4 vCPUs (AMD EPYC).", "Together these used 2.3 vCPU-hours."]}}